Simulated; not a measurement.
{"formula": "CaV2O6", "space_group": "C2/m", "property": "relaxed structure and ground state", "method": {"name": "PBEsol", "program": "dft", "in_general": "The crystal is relaxed with density functional theory in a plane-wave PAW code, using PBEsol, a GGA functional, with spin. DFT starts from a learned potential's guess (PET-MAD or PET-OMat) where that lies near the starting structure, and from the starting structure too where the guess goes far. A few collinear magnetic orders are tried wherever a moment survives, and the relaxation keeps the starting symmetry unless such an order lowers it. All this is at 0 K, for perfectly ordered crystals, without zero-point energy, spin–orbit coupling, a Hubbard U or long-range dispersion forces."}, "values": {"volume_Å3_per_atom": 14.74, "density_g_per_cm3": 2.98, "formation_energy_eV_per_atom": -2.654, "band_gap_eV": 2.83, "least_direct_gap_eV": 2.87, "magnetic_order": "none"}, "structure": {"cell": {"a": 10.46, "b": 3.616, "c": 7.165, "beta": 101.85}, "sites": [["Ca", "2a", 0, 0, 0], ["V", "4i", 0.2468, 0, 0.6753], ["O", "4i", 0.1112, 0, 0.7522], ["O", "4i", 0.2398, 0, 0.3963], ["O", "4i", 0.373, 0, 0.8629]], "relaxed_in": "PBEsol", "starting_structure": "a calculated one from the Materials Project", "before_relaxation": {"space_group": "C2/m", "cell": {"a": 10.053, "b": 3.643, "c": 7.138, "beta": 104.05}, "sites": [["Ca", "2a", 0, 0, 0], ["V", "4i", 0.2327, 0, 0.6695], ["O", "4i", 0.0832, 0, 0.723], ["O", "4i", 0.2498, 0, 0.3978], ["O", "4i", 0.3567, 0, 0.8769]]}}, "notes_on_the_results": {"notes": ["Relaxed CaV₂O₆: space group C2/m, 9 atoms in the primitive cell, 14.74 Å³ per atom, 2.98 g/cm³", "Neighbours: Ca has 6 O (2 at 2.31 and 4 at 2.34 Å) [CaO₆ octahedron, angles 79 to 101°]. V has 5 O (2 at 1.62 to 1.68 and 3 at 1.89 to 1.98 Å, the nearest two 109° apart). O1 has 1 V at 1.62 Å and 1 Ca at 2.31 Å. O2 has 3 V (2 at 1.89 and 1 at 1.98 Å). O3 has 1 V at 1.68 Å and 2 Ca at 2.34 Å. The shortest V–V distance is 3.11 Å, Ca–Ca 3.62 Å and Ca–V 3.63 Å.", "DFT ends in this structure both from the starting structure and from a learned potential's guess.", "Formation energy: −2.654 eV per atom, from fcc Ca (space group Fm-3m), bcc V (space group Im-3m) and O₂ molecules.", "Magnetism: no moments survive from a start with parallel spins.", "Band gap (PBEsol): 2.83 eV, indirect, from the zone-boundary point k = (0, 0, 0.5) to the zone-boundary point k = (0.5, 0.5, 0). The least direct gap is 2.87 eV, at the zone-boundary point k = (1, 0, 0). Here k is in the reciprocal axes of the conventional cell."]}, "run_times": {"this_calculation": ["PBEsol single point, 3 runs (9 atoms): from 14 s (80 k-points, spin-polarised) to 21 s (300 k-points) on 4 vCPUs (Intel Xeon), summing to 49 s.", "PBEsol relaxation, 2 runs (9 atoms): 6 s (60 k-points, 8 steps) and 7 s (80 k-points, 10 steps) on 4 vCPUs (AMD EPYC).", "PBEsol single point with band energies, 3 runs (9 atoms, 80 k-points): from 4 s (bands at 11 k-points) to 14 s (bands at 43 k-points) on 4 vCPUs, summing to 25 s.", "Together these used 5.8 vCPU-minutes."]}}